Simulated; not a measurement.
{"formula": "Bi2Cu(SeO3)4", "space_group": "P2_1/c", "property": "dielectric response", "method": {"name": "r²SCAN finite displacements for the vibrations and the Born charges, by forces and Berry phases, and HSE06 perturbation theory for the electronic permittivity, at 0 K, in its magnetic order", "program": "dft", "known_error": "In our tests of this method on magnetic insulators in which HSE06 gave a value, most of them with a U, the electronic permittivity was typically 5% from the measured one (12 crystals, whose mean errors reached 10%), and the static one typically 7% (15, many measured at room temperature, whose mean errors reached 21%)."}, "notes": ["Perturbation theory here doesn't take r²SCAN with spin, so the electronic permittivity is HSE06's, on the same structure.", "The indices and the reflectance, at normal incidence, hold well below the gap and above the vibrations, and the polarisability is by Clausius and Mossotti's relation. A single permittivity is a mean over directions, and the single index and the reflectance follow from the mean electronic permittivity. The principal indices are listed lowest first, and the birefringence is their spread.", "Tensors have x along a and y in the plane of a and b, and a Born tensor is that of the atom at its site's listed position, with a row for each direction of the field. An element's sites are numbered in the structure's order.", "The listed frequencies are harmonic, at Γ and transverse, with each degenerate set given once. Stability away from Γ wasn't calculated.", "The values leave out spin–orbit coupling.", "The remaining notes are on the crystal's structure and ground state.", "r²SCAN can choose the wrong magnetic order, or give one to a crystal that really has none."], "caution": "The crystal's structure or ground state is in some doubt; see the notes after the results.", "structure": {"cell": {"a": 10.625, "b": 7.289, "c": 8.163, "beta": 110.78}, "sites": [["Bi", "4e", 0.4017, 0.1196, 0.2517], ["Cu", "2a", 0, 0, 0], ["Se", "4e", 0.1314, 0.1659, 0.3864], ["Se", "4e", 0.3096, 0.672, 0.3576], ["O", "4e", 0.0476, 0.1321, 0.8276], ["O", "4e", 0.1471, 0.1117, 0.1872], ["O", "4e", 0.2959, 0.2247, 0.4784], ["O", "4e", 0.3151, 0.6155, 0.5623], ["O", "4e", 0.408, 0.5158, 0.306], ["O", "4e", 0.42, 0.6441, 0.9172]], "relaxed_in": "r²SCAN", "starting_structure": "a calculated one from the Materials Project"}, "values": {"static_permittivity": 16.0, "electronic_permittivity": 3.77, "ionic_permittivity": 12.2, "refractive_index": 1.94, "principal_refractive_indices": [1.877, 1.929, 2.016], "birefringence": 0.139, "reflectance_below_the_gap": 0.102, "electronic_polarisability_Å3_per_formula_unit": 33.9, "static_permittivity_tensor": [[12.5, 0, -6.1], [0, 13.4, 0], [-6.1, 0, 22.1]], "electronic_permittivity_tensor": [[3.64, 0, -0.22], [0, 3.72, 0], [-0.22, 0, 3.95]], "born_charges_e": [{"site": "Bi", "mean": 4.91, "tensor": [[4.49, -1.04, -0.51], [-0.18, 4.81, -0.13], [-0.31, -0.09, 5.42]]}, {"site": "Cu", "mean": 1.98, "tensor": [[2.02, 1.04, 0], [1.06, 1.66, -0.03], [0.35, 0.11, 2.27]]}, {"site": "Se1", "mean": 2.81, "tensor": [[3.15, -0.89, 0.49], [-0.73, 2.54, 0.57], [0.04, 1.03, 2.75]]}, {"site": "Se2", "mean": 2.85, "tensor": [[2.51, -0.05, -1.12], [0.64, 3.23, -0.07], [-1.53, -0.05, 2.81]]}, {"site": "O1", "mean": -1.56, "tensor": [[-1.65, -1.53, -0.15], [-0.69, -2.14, -0.14], [0.18, 0.4, -0.9]]}, {"site": "O2", "mean": -1.92, "tensor": [[-2.09, -0.08, -0.02], [0.3, -1.08, -1.05], [0.44, -0.35, -2.58]]}, {"site": "O3", "mean": -2.07, "tensor": [[-2.48, -0.35, -0.24], [-0.04, -1.24, -0.78], [-0.68, -1.05, -2.49]]}, {"site": "O4", "mean": -2.04, "tensor": [[-1.11, -0.5, 1.17], [-0.22, -1.83, 1.25], [0.43, 0.97, -3.19]]}, {"site": "O5", "mean": -1.85, "tensor": [[-2.64, 0.22, 0.49], [0.73, -1.91, -0.21], [1.13, -0.54, -1.0]]}, {"site": "O6", "mean": -2.12, "tensor": [[-1.19, 0.29, -0.11], [1.21, -3.23, 0.17], [0.13, -0.78, -1.95]]}], "infrared_active_frequencies_cm-1": [32, 43, 49, 66, 69, 77, 85, 89, 98, 100, 105, 120, 127, 135, 137, 143, 148, 159, 163, 166, 177, 179, 208, 211, 225, 231, 237, 240, 245, 278, 286, 329, 330, 354, 355, 379, 380, 397, 400, 441, 455, 512, 519, 523, 543, 627, 635, 680, 684, 701, 726, 745, 756, 803, 809, 814, 818], "permittivity_that_each_adds": [0.2, 0.12, 1.63, 1.94, 0.0, 1.11, 0.24, 0.4, 1.11, 0.17, 0.07, 1.05, 0.18, 0.18, 0.06, 0.5, 0.0, 0.01, 0.05, 0.01, 0.33, 0.09, 0.05, 0.14, 0.09, 0.0, 0.01, 0.03, 0.15, 0.06, 0.03, 0.18, 0.06, 0.13, 0.26, 0.01, 0.12, 0.0, 0.04, 0.0, 0.21, 0.04, 0.0, 0.19, 0.0, 0.36, 0.02, 0.02, 0.11, 0.26, 0.05, 0.09, 0.0, 0.01, 0.0, 0.02, 0.01], "other_optical_frequencies_cm-1": [47, 47, 55, 61, 65, 70, 82, 87, 97, 104, 113, 118, 128, 131, 136, 143, 149, 164, 165, 169, 172, 197, 209, 214, 227, 227, 238, 257, 293, 309, 352, 352, 370, 388, 395, 399, 442, 452, 455, 476, 510, 512, 648, 673, 673, 688, 698, 720, 765, 766, 804, 815, 820, 830], "highest_polar_longitudinal_frequency_cm-1": 833}, "ground_state": {"method": "r²SCAN", "program": "dft", "energy_above_hull_meV_per_atom": 0, "magnetic_order": "ferromagnetic", "kind_of_order_is_decided_in_this_method": false}, "notes_on_the_results": {"notes": ["Of the 12.2 that the ions add to the mean permittivity, 1.94 comes from the vibration at 66 cm⁻¹ (kinetic energy 45% Se, 32% O and 23% Bi), 1.63 from that at 49 cm⁻¹ (34% O, 29% Se, 24% Cu and 14% Bi) and 1.11 from that at 98 cm⁻¹ (39% O, 33% Se and 20% Bi). The lowest vibration that adds 0.1 or more is at 32 cm⁻¹ (30% Se, 29% O, 21% Cu and 20% Bi), and adds 0.20. The polar vibrations' mean frequency, weighted by what each adds and taken over inverse squares, is 79 cm⁻¹.", "The lowest optical vibration's kinetic energy is 30% Se, 29% O, 21% Cu and 20% Bi, and the highest one's 89% O and 11% Se.", "The structure's symmetry forbids piezoelectricity.", "For comparison, the crystal was relaxed again and calculated wholly in PBEsol, with a U of 7 eV on Cu. Its volume there is 0.7% smaller. Its gap on the k-mesh is then 1.84 eV. That gives a mean electronic permittivity of 4.49 and a static one of 18.5, with the lowest vibration at 24 cm⁻¹. That relaxation, and any run in PBEsol with phonons or Berry phases, count in this record's times, but not in its values.", "The remaining notes are on the crystal's structure and ground state.", "The magnetic order is undecided, since the lowest states are too close to rank with confidence.", "Without a U, the gap in r²SCAN of a compound with moments on an open d shell can be several times too narrow."]}, "run_times": {"this_property": ["r²SCAN finite-difference Γ-point phonons with their ground state (38 atoms, 24 k-points, spin-polarised): 23 min on 16 vCPUs (AMD EPYC).", "r²SCAN single point with Berry-phase polarisation, 58 runs (38 atoms, 48 k-points, spin-polarised): 38 s to 1.7 min each on 16 vCPUs (AMD EPYC), summing to 71 min.", "HSE06 single point (38 atoms, 12 k-points, spin-polarised): 1.7 min on 16 vCPUs (AMD EPYC).", "HSE06 DFPT permittivity and Born charges with their ground state (38 atoms, 12 k-points, further k-points of its own for the field's response, spin-polarised): 17 min on 32 vCPUs (AMD EPYC).", "PBEsol+U single point, 3 runs (38 atoms, spin-polarised): from 16 s (24 k-points) to 31 s (72 k-points) on 16 vCPUs (AMD EPYC), summing to 65 s.", "PBEsol+U search for the lowest filling of the orbitals (38 atoms, 6 k-points, spin-polarised, light settings): 2.3 min on 4 vCPUs (AMD EPYC).", "PBEsol+U relaxation (38 atoms, 24 k-points, spin-polarised, 10 steps): 56 s on 16 vCPUs (AMD EPYC).", "PBEsol+U single point with band energies, 2 runs (38 atoms, 72 k-points, spin-polarised): 46 s (bands at 24 k-points) and 75 s (bands at 57 k-points) on 16 vCPUs (AMD EPYC).", "PBEsol+U DFPT Γ-point phonons, permittivity and Born charges with their ground state (38 atoms, 24 k-points, further k-points of its own for the field's response, spin-polarised): 6.8 min on 16 vCPUs (AMD EPYC).", "PBEsol+U DFPT Γ-point phonons with their ground state (38 atoms, 96 k-points, spin-polarised): 23 min on 16 vCPUs (AMD EPYC).", "Together these used 44 vCPU-hours."]}}